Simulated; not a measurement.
{"formula": "Ba2GeTeSe5", "space_group": "Cmc2_1", "property": "band gap", "method": {"name": "HSE06, without phonons or spin–orbit coupling, but for the values that name the coupling", "program": "dft", "known_error": "In our tests HSE06 closed several narrow gaps, of up to 0.3 eV, and an optical one of 0.75 eV. A zero can also be false where the real crystal has a lower symmetry."}, "notes": ["The calculation keeps the crystal's symmetry, so it could miss a gap that needs orbitals or charges to order, or atoms to pair."], "values": {"band_gap_eV": 0.0, "band_gap_with_spin_orbit_eV": 0.0}, "structure": {"cell": {"a": 4.671, "b": 17.903, "c": 12.909}, "sites": [["Ba", "4a", 0, 0.1058, 0], ["Ba", "4a", 0, 0.1359, 0.3617], ["Ge", "4a", 0, 0.4454, 0.2716], ["Te", "4a", 0, 0.2107, 0.6462], ["Se", "4a", 0, 0.0302, 0.6959], ["Se", "4a", 0, 0.2919, 0.0446], ["Se", "4a", 0, 0.3221, 0.346], ["Se", "4a", 0, 0.3527, 0.6789], ["Se", "4a", 0, 0.4828, 0.9291]], "relaxed_in": "r²SCAN+rVV10", "starting_structure": "a calculated one from the Alexandria database"}, "ground_state": {"method": "r²SCAN+rVV10", "program": "dft", "energy_above_hull_meV_per_atom": 87, "band_gap_eV": 0.0, "band_gap_with_spin_orbit_eV": 0.0, "magnetic_order": "none"}, "notes_on_the_results": {"notes": ["When HSE06 is made self-consistent with spin–orbit coupling, there is still no gap."]}, "run_times": {"this_property": ["HSE06 single point with band energies (18 atoms, 48 k-points, bands at 4 k-points): 1.8 min on 32 vCPUs (Intel Xeon).", "r²SCAN+SOC single point with band energies (18 atoms, 81 k-points, with a search for the band edges over many further k-points): 2.6 min on 16 vCPUs (Intel Xeon).", "HSE06+SOC single point with band energies (18 atoms, 48 k-points, bands at 3 k-points): 19 min on 8 vCPUs (AMD EPYC).", "r²SCAN single point (18 atoms, 20 k-points): 36 s on 4 vCPUs (Intel Xeon).", "r²SCAN single point (18 atoms, 180 k-points): 24 s on 16 vCPUs (AMD EPYC).", "r²SCAN single point with band energies (18 atoms, 96 k-points, bands at 99 k-points): 58 s on 16 vCPUs (Intel Xeon).", "Together these used 4.6 vCPU-hours."]}}